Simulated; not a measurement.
{"step": "NH2* → NH* + H*", "face": "TiSi(210)", "about": "Part of a network of reactions for the thermal atomic layer deposition of TiSi on itself. The slab was cut from the crystal at rev-vdW-DF2's lattice (a = 6.520, b = 3.632, c = 4.994 Å), and is 8.2 Å thick, with its lowest 56% of atoms held and Si outermost. In rev-vdW-DF2 it had the lowest surface energy of 38 endings of 9 low-index faces that aren't polar, each in its smallest cell, at chemical potentials midway between those of the film's equilibria with its two neighbouring solids. In rev-vdW-DF2's tests of this slab with Cl, CO and an adatom, a finer k-mesh than the energies' moved an energy of adsorption by up to 0.005 eV (0.3%), a wider cell (where the site was the same) by 0.006 eV (0.4%), and more held layers by 0.03 eV (1.6%), where the percentages are of those energies' mean size.", "method": "Plane-wave PAW DFT in our DFT code. rev-vdW-DF2 made the structures and vibrations, from starts that learned potentials proposed, and r²SCAN+rVV10, optB88-vdW and RPBE are single points on those structures. optB88-vdW is close kin to rev-vdW-DF2, so their agreement shows little, and RPBE has no dispersion, so it binds large fragments too weakly. A star marks what is adsorbed. Each fragment is alone in its cell on a clean face, where a film that grows is crowded and rough. Energies are electronic, with no zero-point energy unless they say so. The slab is Ti32Si32, with its lowest 36 atoms held, in a cell of 0.97 nm² by 22.5 Å, with a dipole correction. Its k-mesh is 2×2 shifted for structures and 3×3 shifted for energies, which are extrapolated from a Gaussian smearing of 0.2 eV. Each energy had a search for lower electronic states. rev-vdW-DF2's also tested for a magnet, and the other methods have spin only where it found one. Wavenumbers are with the slab held still, so by the reduced mass the stretch of a bond to one of its atoms is too low, by up to about half where that atom is much the lighter. Reactants and products are each at their lowest found, and apart, from runs that aren't among those timed here. Atoms count as bonded within 1.22 times the sum of their covalent radii plus 0.1 Å, and hollows of different stacking aren't told apart.", "search": "The learned potential PET-MAD began 18 scans and 40 guesses with the bonds half made, and refined the lowest, which it also tried at 24 other places. Another learned potential climbed from 32 copies of the lowest tops. DFT tried 3 of the lowest paths, and a lower one may exist. Moves between sites and conformers are taken to be faster than the step. One calculator jumped between all these structures, which is the likely cause of any warning on its trajectory's energy.", "known_errors": ["Against 15 barriers of small molecules on Ru, Rh, Ir and NiAl, derived from measurements (three are those of functionals that match molecular beams, one of them RPBE), the mean absolute error was 0.41 eV (46% of the mean size) in rev-vdW-DF2, 0.50 (55%) in r²SCAN+rVV10, 0.35 (39%) in optB88-vdW and 0.16 (18%) in RPBE. On average rev-vdW-DF2 put the 7 from the gas 0.56 eV (77%) too low, the 5 splittings on the surface 0.29 eV (31%) too low and the 3 recombinations 0.28 eV (22%) too high. In rev-vdW-DF2, 29 differences between them of over 0.2 eV (0.87 on average) were 58% off, and 86% had the right sign. So rev-vdW-DF2 missed our pass mark (0.2 eV and 25%, with differences under 50% off and 85% right in sign). RPBE met it. Trends between faces are barely tested. No measured case had a halogen, a precursor or a large ligand, or was on Mo or a silicide.", "A random 162 steps were searched again on PET-MAD alone, about three times as hard and from another seed. In rev-vdW-DF2 its top was over 0.1 eV lower (about 14% of a typical barrier) in 24, and that much higher in 11. Only 10 of the lower ones were converged saddles that lead to the products, and those were at most 0.5 eV lower.", "As a test of the program alone, VASP made r²SCAN+rVV10 single points on the same structures for 1099 steps of smaller fragments without spin. Its barriers differed from our DFT code's by a mean 0.004 eV (0.6% of their mean size), and by at most 0.03."], "outcome": "The top is a saddle that was converged on DFT's forces, with a negative curvature along its mode. DFT relaxations from its two sides gave the structures before and after it. Those could stop at 0.05 eV/Å, so either may be a shelf and no true minimum.", "top_above_the_reactants_eV": {"rev-vdW-DF2": 0.85, "r²SCAN+rVV10": 0.94, "optB88-vdW": 0.89, "RPBE": 1.05, "range": "0.20 eV, 21% of their mean size (0.09 eV without RPBE)"}, "reaction_energy_eV": {"rev-vdW-DF2": -0.46, "r²SCAN+rVV10": -0.47, "optB88-vdW": -0.46, "RPBE": -0.22, "range": "0.25 eV, 62% of their mean size (0.01 eV without RPBE)", "signs": "agree"}, "rates": {"about": "By transition-state theory, at kT/h over the highest in free energy of the top and the two sides, with no tunnelling, diffusion or count of equivalent paths. Where two fragments meet, a constant is per site, and is to be multiplied by both coverages. The adsorbate's atoms vibrate harmonically on a rigid slab, with imaginary modes and those under 50 cm⁻¹ raised to that, which understates the entropy of what is loosely bound.", "°C": [200, 300, 400], "forward": {"rev-vdW-DF2_zero_point_change_to_the_top_eV": -0.18, "rev-vdW-DF2_prefactor_over_the_top_at_300_°C_per_s": "6.2e+12", "log10_rate_constant_per_s": {"rev-vdW-DF2": [5.6, 6.9, 7.8], "r²SCAN+rVV10": [4.6, 6.1, 7.2], "optB88-vdW": [5.2, 6.5, 7.5], "RPBE": [3.5, 5.2, 6.4], "range": [2.1, 1.7, 1.4], "range_without_RPBE": [1.0, 0.8, 0.6]}}, "backward": {"rev-vdW-DF2_zero_point_change_to_the_top_eV": -0.03, "rev-vdW-DF2_prefactor_over_the_top_at_300_°C_per_s": "1.0e+13", "log10_rate_constant_per_s": {"rev-vdW-DF2": [-0.7, 1.7, 3.5], "r²SCAN+rVV10": [-1.8, 0.8, 2.7], "optB88-vdW": [-1.2, 1.3, 3.1], "RPBE": [-0.3, 2.1, 3.8], "range": [1.5, 1.3, 1.1], "range_without_RPBE": [1.1, 0.9, 0.8]}}}, "in_rev-vdW-DF2": {"apart": {"NH2*": "N to 1 Si and 1 Ti", "H*": "H to 1 Si and 2 Ti", "NH*": "N to 1 Si and 2 Ti"}, "along_the_path": {"before": {"eV_against_the_top_on_the_structures_mesh": -0.64, "parting_N1–H3_Å": 1.02, "bonded": "N to 1 Si and 1 Ti"}, "top": {"eV_against_the_top_on_the_structures_mesh": 0.0, "parting_N1–H3_Å": 1.41, "bonded": "N to 1 Si and 2 Ti; H to 1 Ti"}, "after": {"eV_against_the_top_on_the_structures_mesh": -1.33, "parting_N1–H3_Å": 2.59, "bonded": "N to 1 Si and 2 Ti; H to 1 Si and 2 Ti"}}, "at_the_top": {"bonds_to_the_slab_Å": {"N1–Si(s)": [1.81], "N1–Ti(s)": [2.18, 2.25], "H3–Ti(s)": [1.84]}, "own_bonds_Å": {"N1–H2": 1.02}, "bader_charge_e": -1.2, "bader_charges_e": {"N1": -1.56, "H2": 0.39, "H3": -0.02}, "work_function_eV": {"clean": 4.59, "with_it": 4.18}, "d_band_centre_of_the_bonded_atoms_when_clean_eV": 1.05, "largest_move_of_a_slab_atom_Å": 0.33, "wavenumbers_cm-1": "1271i 271 386 567 643 720 916 1505 3389", "structure_Å": "N1 0.00 0.00 0.84; H2 -0.17 0.00 1.85; H3 0.51 1.31 0.72; Ti(s) -0.49 1.44 -0.82; Ti(s) -1.04 -1.50 -0.35; Si(s) 1.44 -0.78 0.08"}}, "run_times": ["a search for a fragment's poses with the learned potential PET-MAD (67 atoms): 69 s on 16 vCPUs (Intel Xeon).", "a search for a step's saddles with the learned potential PET-MAD (67 atoms): 967 s on 16 vCPUs (Intel Xeon).", "rev-vdW-DF2 search for a saddle and its ends in our DFT code, with the learned potential PET-MAD choosing the steps (67 atoms): 331 s on 16 vCPUs (AMD EPYC).", "rev-vdW-DF2 relaxation of a slab in our DFT code (64 atoms): 52 s on 16 vCPUs (Intel Xeon).", "rev-vdW-DF2 single point on a slab in our DFT code, with a search for lower electronic states, 3 runs (64 to 67 atoms): 15 to 281 s each on 16 vCPUs (AMD EPYC, Intel Xeon).", "r²SCAN+rVV10 single point on a slab in our DFT code, with a search for lower electronic states, 2 runs (64 to 67 atoms): 136 to 273 s each on 16 vCPUs (AMD EPYC, Intel Xeon).", "optB88-vdW single point on a slab in our DFT code, with a search for lower electronic states, 2 runs (64 to 67 atoms): 37 to 79 s each on 16 vCPUs (Intel Xeon).", "RPBE single point on a slab in our DFT code, with a search for lower electronic states, 2 runs (64 to 67 atoms): 23 to 58 s each on 16 vCPUs (AMD EPYC, Intel Xeon).", "searches for saddles and their ends with a learned potential, and not DFT (67 atoms): 19 s on one shared H100.", "rev-vdW-DF2 force constants of an adsorbate by finite differences in our DFT code (67 atoms): 432 s on 16 vCPUs (Intel Xeon)."]}